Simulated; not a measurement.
{"formula": "Sr2GaGeN", "space_group": "P2_1/m", "property": "electronic permittivity and Born charges", "method": {"name": "HSE06 perturbation theory, with the ions held, on the structure from r²SCAN", "program": "dft", "known_error": "In our tests of HSE06 on 19 crystals without moments, the electronic permittivity was typically 2% from the measured one, and at worst 35% too low."}, "notes": ["The structure's stability wasn't tested in HSE06."], "caution": "Some of these results are doubtful; see the notes after them.", "structure": {"cell": {"a": 6.915, "b": 4.065, "c": 8.772, "beta": 108.63}, "sites": [["Sr", "2e", 0.1871, 0.25, 0.3776], ["Sr", "2e", 0.2016, 0.25, 0.9661], ["Ga", "2e", 0.5351, 0.25, 0.7533], ["Ge", "2e", 0.6747, 0.25, 0.2987], ["N", "2e", 0.8224, 0.25, 0.8293]], "relaxed_in": "r²SCAN", "starting_structure": "a calculated one from the Materials Project"}, "values": {"electronic_permittivity": null, "refractive_index": null, "principal_refractive_indices": null, "birefringence": null, "reflectance_below_the_gap": null, "electronic_polarisability_Å3_per_formula_unit": null, "electronic_permittivity_tensor": null, "born_charges_e": null}, "ground_state": {"method": "r²SCAN", "program": "dft", "energy_above_hull_meV_per_atom": 0, "magnetic_order": "none"}, "notes_on_the_results": {"notes": ["The numbers that follow are only as calculated, and are too unsure to count as results. The response to a field didn't converge with the k-points of our usual mesh, and no finer one was run.", "Electronic permittivity ε∞, with the ions held: 13.18 along b, and from 7.83 to 8.27 in the plane of a and c, with a mean of 9.76. Well below the gap and above the vibrations, the mean gives a refractive index of 3.124, and the birefringence is 0.831.", "Born charges in e, as means over directions: Sr1 +2.27, Sr2 +2.50 (principal values +2.12, +2.49 and +2.89), Ga +1.88 (principal values +0.53, +1.47 and +3.65), Ge −2.97 (principal values −4.55, −2.47 and −1.88), N −3.69 (principal values −4.66, −3.36 and −3.06).", "Where the gap without exact exchange is narrow or closed, as it is here, HSE06's electronic permittivity can be far off.", "The remaining notes are on the crystal's structure and ground state.", "In r²SCAN, a gap as narrow as this crystal's is often half the real one, or less."]}, "run_times": {"this_property": ["HSE06 single point (10 atoms, 36 k-points): 14 s on 16 vCPUs (AMD EPYC).", "HSE06 DFPT permittivity and Born charges with their ground state (10 atoms, 36 k-points): 22 min on 16 vCPUs (AMD EPYC).", "Together these used 5.9 vCPU-hours."]}}